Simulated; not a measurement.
{"material": "amorphous In₂Si₂O₇ on monolayer WSe₂", "family": "amorphous insulators on monolayer channels", "design": {"channel": "WSe2", "host": "Si", "guest": "In", "share": 0.5, "nitrogen": 0}, "what": "one periodic stack of amorphous In₂Si₂O₇ and monolayer WSe₂, with two interfaces", "formula": "In26W12H8O95Se24Si26", "method": "A stack is periodic, with one perfect trigonal prismatic sheet of 12 formula units between the two faces of a film of the insulator. The film was melted and quenched alone by the learned potential PET-MAD, with every mass set to 25 u, and four hydrogens on each face, which extra anions balance (two H₂O in an oxide). Restraints kept it within 21 Å, the anions apart, and each hydrogen on an anion near its face. That potential, with D3's dispersion, laid the sheet on the film and set the stack's height. Then r²SCAN+rVV10 relaxed its atoms for up to about eight steps at Γ, and r²SCAN at one other k-point lined up the sheet and the film's middle by the potentials at their atoms. The insulator's edges are medians over 6 cells of the glass alone, which PET-MAD quenched and r²SCAN relaxed. They are from PBE0 with 1/ε∞ of exact exchange, in one snapshot of PET-MAD's zero-point and 300 K vibrations. The sheet is cut from the 2H crystal, as r²SCAN+rVV10 relaxes that. Its edges are the free sheet's in HSE06, each moved as spin–orbit coupling moves r²SCAN's. The code is our DFT code, but for the crystal, the spin–orbit shifts and the glass's ε∞, which are VASP's.", "check_against_measurements": {"summary": "This method failed its check, against 20 barriers for holes by photoemission on MoS₂ and WS₂ of one or more layers. A change of insulator was 1.31 eV off (root mean square), where 0.5 was allowed and predicting no change gives 1.28. The values were 1.0 eV off, and the worst, one each of TiO₂ and ZnO, 2.5 eV. Three changes of channel on silica were 0.95 eV off, against 0.57. Six conduction edges by internal photoemission were from 0.4 eV too low to 1.4 eV too high. These figures are from before hydrogen was tethered to the anions in the melt. The channel's gap, which the barrier for electrons subtracts, is unchecked, as are the density, the permittivity and the bonds.", "properties": {}}, "caveats": ["The barriers rest on the dipoles of the film's faces, which the potential and the assumed amount of hydrogen set, and the standard errors leave that out. The potential feels no long-range field, and nothing keeps a film unpolarised. So a stack's barriers are for the film's middle, between faces whose own can differ by 2 eV. An insulator that is grown on a sheet may meet it quite differently, and its screening of the sheet's gap isn't included.", "A stack has a gap if r²SCAN gives it over 0.3 eV at its one k-point. The others are averaged in, and the mean is unsound if they are the majority.", "By our own rule, a cell is partly crystallised if its cations' strongest Bragg peak is over half a perfect crystal's. Glassy ones have 0.15 to 0.4 of it, and some lie between.", "The hybrid's gaps of these glasses can miss those of real films by about 2 eV either way. Silica's is 9.9 eV against a measured 8.9 (Afanas'ev and Stesmans, 2000).", "The quick quench leaves defects in some films, such as molecules of water, or silicon with under four anions."], "against_photoemission": "This very pair wasn't compared. In the check's SiO₂ on multilayer WSe₂, the insulator's conduction edge over the channel's valence edge is 0.41 eV below one group's measured value. This design may miss by another amount.", "this_stack": {"electron_barrier_ev": -0.166, "hole_barrier_ev": 3.6, "r2scan_gap_at_one_k_point_ev": 1.309}, "mean_of_all_stacks": {"electron_barrier_ev": -0.42, "hole_barrier_ev": 3.853, "percent_with_a_gap": 93.75}, "partly_crystallised": false, "strongest_bragg_peak_of_the_cations": 0.237, "closest_pair_across_without_hydrogen": {"atoms": "Se–O", "angstrom": 3.01}, "hydrogens_on_no_anion": 0, "oxygens_with_two_or_more_hydrogens": 0, "silicons_with_under_four_anions": 0, "quench_ps": 15.3, "structure_from_learned_potential": {"lattice_angstrom": [[11.424, 0.0, 0.0], [-5.712, 9.894, 0.0], [0.0, 0.0, 27.291]], "sites_fractional": [["W", 0.1728, 0.6813, 0.0486], ["Se", 0.8385, 0.3462, 0.9895], ["Se", 0.84, 0.3476, 0.1111], ["W", 0.3396, 0.013, 0.0501], ["Se", 0.0044, 0.6802, 0.9885], ["Se", 0.0058, 0.6796, 0.1099], ["W", 0.1742, 0.1798, 0.0503], ["Se", 0.8389, 0.8471, 0.9894], ["Se", 0.839, 0.8459, 0.1113], ["W", 0.3394, 0.5136, 0.0493], ["Se", 0.0077, 0.1794, 0.9902], ["Se", 0.0072, 0.1813, 0.1111], ["W", 0.5056, 0.846, 0.0498], ["Se", 0.1724, 0.513, 0.9882], ["Se", 0.172, 0.5159, 0.1089], ["W", 0.5066, 0.3467, 0.0501], ["Se", 0.1727, 0.0128, 0.9891], ["Se", 0.1728, 0.0123, 0.111], ["W", 0.6722, 0.6795, 0.0501], ["Se", 0.3403, 0.3464, 0.9888], ["Se", 0.3398, 0.3473, 0.1105], ["W", 0.8395, 0.0129, 0.0508], ["Se", 0.5065, 0.6801, 0.9887], ["Se", 0.5046, 0.6792, 0.1108], ["W", 0.6725, 0.1804, 0.0509], ["Se", 0.3406, 0.8478, 0.9882], ["Se", 0.339, 0.8456, 0.1102], ["W", 0.838, 0.5128, 0.0498], ["Se", 0.5069, 0.1798, 0.9894], ["Se", 0.5049, 0.1795, 0.1115], ["W", 0.0056, 0.8469, 0.05], ["Se", 0.6722, 0.5133, 0.9888], ["Se", 0.6727, 0.5132, 0.111], ["W", 0.0059, 0.3471, 0.0497], ["Se", 0.6726, 0.0135, 0.9904], ["Se", 0.6717, 0.0125, 0.1115], ["Si", 0.4986, 0.5219, 0.4131], ["O", 0.3192, 0.8951, 0.4988], ["In", 0.929, 0.6869, 0.6489], ["O", 0.1017, 0.5114, 0.5451], ["Si", 0.8281, 0.8391, 0.7224], ["In", 0.9316, 0.372, 0.5958], ["O", 0.8515, 0.0671, 0.3031], ["O", 0.8567, 0.1777, 0.8965], ["Si", 0.9895, 0.101, 0.5771], ["In", 0.8733, 0.7246, 0.314], ["O", 0.8264, 0.9773, 0.7091], ["In", 0.8227, 0.1527, 0.7303], ["Si", 0.6966, 0.3108, 0.5324], ["Si", 0.9251, 0.2323, 0.3038], ["O", 0.1035, 0.8771, 0.6443], ["O", 0.0871, 0.7338, 0.5409], ["O", 0.0185, 0.2794, 0.3554], ["O", 0.8666, 0.5359, 0.701], ["O", 0.5966, 0.9509, 0.7649], ["O", 0.2689, 0.9781, 0.4013], ["O", 0.5878, 0.9228, 0.3262], ["O", 0.961, 0.7812, 0.3883], ["In", 0.2353, 0.3766, 0.3617], ["O", 0.0702, 0.6128, 0.4151], ["O", 0.391, 0.7734, 0.7115], ["O", 0.8261, 0.8481, 0.4797], ["O", 0.466, 0.7432, 0.254], ["O", 0.1178, 0.1082, 0.6112], ["O", 0.593, 0.4551, 0.4189], ["O", 0.5256, 0.5958, 0.8189], ["O", 0.6069, 0.6115, 0.5454], ["O", 0.221, 0.5082, 0.7282], ["O", 0.8643, 0.5863, 0.4591], ["Si", 0.6247, 0.5013, 0.5798], ["O", 0.3379, 0.4078, 0.4311], ["O", 0.7793, 0.0918, 0.4784], ["O", 0.49, 0.3231, 0.8585], ["Si", 0.2513, 0.4107, 0.4826], ["O", 0.775, 0.9745, 0.3925], ["O", 0.0987, 0.3574, 0.4564], ["O", 0.0357, 0.2345, 0.7365], ["O", 0.6827, 0.5721, 0.2831], ["Si", 0.7849, 0.3766, 0.6973], ["O", 0.5796, 0.6633, 0.4436], ["O", 0.3344, 0.678, 0.8248], ["O", 0.0483, 0.5929, 0.6224], ["In", 0.5362, 0.7977, 0.8189], ["O", 0.3072, 0.7499, 0.5749], ["O", 0.0632, 0.9787, 0.8217], ["O", 0.2928, 0.5209, 0.6116], ["In", 0.19, 0.8816, 0.2689], ["O", 0.7266, 0.7988, 0.3188], ["O", 0.4616, 0.3493, 0.2916], ["Si", 0.181, 0.8866, 0.5188], ["Si", 0.1918, 0.3676, 0.2497], ["Si", 0.4853, 0.8815, 0.2771], ["O", 0.2675, 0.3226, 0.5242], ["In", 0.687, 0.3598, 0.3808], ["In", 0.2507, 0.329, 0.5994], ["O", 0.4554, 0.5468, 0.3598], ["O", 0.618, 0.0078, 0.6715], ["O", 0.6079, 0.1959, 0.4917], ["O", 0.5194, 0.8347, 0.5182], ["In", 0.5391, 0.1302, 0.6324], ["Si", 0.3117, 0.2124, 0.2864], ["O", 0.3975, 0.0352, 0.8125], ["O", 0.5124, 0.5313, 0.7221], ["Si", 0.9439, 0.6383, 0.4066], ["O", 0.488, 0.4181, 0.6132], ["O", 0.0061, 0.6765, 0.2753], ["O", 0.6859, 0.5087, 0.7844], ["O", 0.0301, 0.0597, 0.4278], ["O", 0.7782, 0.2611, 0.4176], ["Si", 0.5099, 0.9317, 0.7163], ["In", 0.6215, 0.1921, 0.2716], ["O", 0.5552, 0.1911, 0.3434], ["In", 0.4617, 0.3388, 0.6864], ["In", 0.1176, 0.9921, 0.3724], ["O", 0.8557, 0.3799, 0.5193], ["Si", 0.6762, 0.1377, 0.4543], ["O", 0.2205, 0.027, 0.7478], ["O", 0.0459, 0.9199, 0.3022], ["O", 0.235, 0.2523, 0.2437], ["O", 0.0836, 0.9032, 0.4805], ["Si", 0.4164, 0.8832, 0.5403], ["In", 0.5312, 0.6352, 0.2924], ["O", 0.2508, 0.3172, 0.7792], ["O", 0.7083, 0.755, 0.7635], ["In", 0.6554, 0.8765, 0.4585], ["In", 0.7229, 0.628, 0.4829], ["In", 0.3707, 0.4079, 0.8385], ["In", 0.6366, 0.3175, 0.8037], ["In", 0.4372, 0.6427, 0.5579], ["Si", 0.9853, 0.9669, 0.478], ["O", 0.1248, 0.7802, 0.7846], ["O", 0.4343, 0.0207, 0.7164], ["O", 0.8403, 0.9893, 0.5887], ["O", 0.2705, 0.469, 0.2946], ["In", 0.0537, 0.1502, 0.8089], ["In", 0.9316, 0.1762, 0.4223], ["Si", 0.142, 0.6507, 0.5738], ["O", 0.7627, 0.298, 0.7509], ["O", 0.6298, 0.3116, 0.6745], ["O", 0.6585, 0.943, 0.8661], ["Si", 0.7484, 0.1014, 0.8513], ["O", 0.8617, 0.3041, 0.6694], ["O", 0.8575, 0.1269, 0.8068], ["O", 0.7717, 0.5665, 0.6022], ["Si", 0.5829, 0.4366, 0.2526], ["O", 0.5323, 0.7307, 0.6266], ["In", 0.432, 0.9947, 0.3714], ["Si", 0.1912, 0.3516, 0.7297], ["O", 0.5194, 0.5095, 0.2164], ["Si", 0.3765, 0.0812, 0.7582], ["O", 0.323, 0.5679, 0.4945], ["O", 0.0182, 0.0751, 0.5212], ["O", 0.8165, 0.2806, 0.301], ["O", 0.965, 0.8489, 0.7404], ["O", 0.4617, 0.2446, 0.7549], ["O", 0.6296, 0.4081, 0.5329], ["O", 0.6385, 0.3475, 0.2285], ["In", 0.393, 0.6018, 0.6771], ["O", 0.3466, 0.1294, 0.6425], ["O", 0.2352, 0.2, 0.339], ["O", 0.0299, 0.2932, 0.2577], ["O", 0.5595, 0.9995, 0.4286], ["O", 0.3326, 0.0902, 0.2714], ["O", 0.6561, 0.1714, 0.842], ["O", 0.2706, 0.3356, 0.6823], ["Si", 0.7391, 0.9413, 0.3352], ["In", 0.7114, 0.8897, 0.6408], ["O", 0.5511, 0.0086, 0.2403], ["Si", 0.6124, 0.5902, 0.7703], ["O", 0.4911, 0.0062, 0.5756], ["O", 0.2273, 0.9972, 0.5618], ["O", 0.2471, 0.4645, 0.2013], ["O", 0.198, 0.8339, 0.1979], ["O", 0.3522, 0.8676, 0.3063], ["Si", 0.1984, 0.0186, 0.6186], ["O", 0.7053, 0.26, 0.5868], ["O", 0.8449, 0.5421, 0.3615], ["Si", 0.0933, 0.9021, 0.777], ["In", 0.2312, 0.6874, 0.7668], ["O", 0.7931, 0.7629, 0.6702], ["In", 0.0236, 0.4969, 0.4759], ["O", 0.0254, 0.255, 0.5878], ["O", 0.1781, 0.284, 0.8686], ["H", 0.9998, 0.5947, 0.2878], ["H", 0.4304, 0.4556, 0.2017], ["H", 0.1272, 0.741, 0.1961], ["H", 0.2919, 0.5594, 0.2101], ["H", 0.1493, 0.2714, 0.9024], ["H", 0.4335, 0.2302, 0.8687], ["H", 0.4885, 0.059, 0.824], ["H", 0.8179, 0.1337, 0.9272]]}, "structure_after_r2scan": {"lattice_angstrom": [[11.424, 0.0, 0.0], [-5.712, 9.894, 0.0], [0.0, 0.0, 27.291]], "sites_fractional": [["W", 0.195, 0.7428, 0.0442], ["Se", 0.8614, 0.4069, 0.9834], ["Se", 0.8616, 0.4085, 0.1061], ["W", 0.3615, 0.0736, 0.0445], ["Se", 0.0279, 0.7417, 0.9828], ["Se", 0.027, 0.7409, 0.1052], ["W", 0.196, 0.2405, 0.0448], ["Se", 0.8611, 0.9086, 0.983], ["Se", 0.8607, 0.9072, 0.1058], ["W", 0.3614, 0.5746, 0.0444], ["Se", 0.0301, 0.2416, 0.9849], ["Se", 0.0287, 0.2408, 0.106], ["W", 0.5259, 0.9062, 0.0449], ["Se", 0.1944, 0.5747, 0.9833], ["Se", 0.1952, 0.5771, 0.1053], ["W", 0.5292, 0.4079, 0.0437], ["Se", 0.1951, 0.0741, 0.9832], ["Se", 0.1947, 0.0732, 0.106], ["W", 0.6946, 0.7411, 0.0441], ["Se", 0.3616, 0.4081, 0.9829], ["Se", 0.3634, 0.4076, 0.1048], ["W", 0.8609, 0.0738, 0.0449], ["Se", 0.5272, 0.7407, 0.9832], ["Se", 0.5278, 0.7402, 0.106], ["W", 0.6947, 0.2412, 0.0451], ["Se", 0.3615, 0.9077, 0.9829], ["Se", 0.3609, 0.9078, 0.1062], ["W", 0.8613, 0.5742, 0.044], ["Se", 0.5287, 0.2402, 0.9832], ["Se", 0.5276, 0.2413, 0.1058], ["W", 0.0274, 0.9079, 0.0443], ["Se", 0.6954, 0.5751, 0.9826], ["Se", 0.6953, 0.5744, 0.1051], ["W", 0.0284, 0.4085, 0.045], ["Se", 0.6917, 0.0723, 0.9849], ["Se", 0.6936, 0.0735, 0.1063], ["Si", 0.4896, 0.5087, 0.4152], ["O", 0.3155, 0.8816, 0.5008], ["In", 0.9227, 0.6714, 0.6507], ["O", 0.0933, 0.4955, 0.547], ["Si", 0.8243, 0.8221, 0.7231], ["In", 0.9255, 0.3575, 0.5982], ["O", 0.8488, 0.0524, 0.306], ["O", 0.8672, 0.1857, 0.89], ["Si", 0.9843, 0.0864, 0.5778], ["In", 0.8667, 0.7105, 0.315], ["O", 0.8273, 0.9628, 0.7099], ["In", 0.818, 0.1363, 0.7314], ["Si", 0.6864, 0.2913, 0.5362], ["Si", 0.9223, 0.2175, 0.306], ["O", 0.0969, 0.8622, 0.6444], ["O", 0.0825, 0.7193, 0.5418], ["O", 0.0168, 0.2671, 0.3577], ["O", 0.8624, 0.5211, 0.7028], ["O", 0.588, 0.9288, 0.7674], ["O", 0.2694, 0.9729, 0.4036], ["O", 0.5838, 0.9102, 0.3291], ["O", 0.9573, 0.7685, 0.3894], ["In", 0.234, 0.3626, 0.3594], ["O", 0.061, 0.5966, 0.4173], ["O", 0.3829, 0.7587, 0.7125], ["O", 0.8213, 0.8352, 0.481], ["O", 0.465, 0.7318, 0.2563], ["O", 0.1121, 0.0943, 0.6123], ["O", 0.5847, 0.4424, 0.4224], ["O", 0.5195, 0.5838, 0.8201], ["O", 0.5997, 0.5939, 0.5468], ["O", 0.2165, 0.4937, 0.7297], ["O", 0.8569, 0.5735, 0.4609], ["Si", 0.6177, 0.4846, 0.5818], ["O", 0.3277, 0.3962, 0.4322], ["O", 0.7764, 0.0799, 0.4803], ["O", 0.4884, 0.3184, 0.8594], ["Si", 0.2435, 0.3986, 0.4843], ["O", 0.771, 0.9615, 0.3948], ["O", 0.0883, 0.3423, 0.4607], ["O", 0.0319, 0.223, 0.7394], ["O", 0.6763, 0.5583, 0.2837], ["Si", 0.7795, 0.3616, 0.7], ["O", 0.5711, 0.6514, 0.445], ["O", 0.3279, 0.6601, 0.8269], ["O", 0.0428, 0.5794, 0.6241], ["In", 0.5295, 0.7843, 0.8246], ["O", 0.3009, 0.7334, 0.5763], ["O", 0.0537, 0.9613, 0.8192], ["O", 0.2859, 0.5056, 0.6136], ["In", 0.1854, 0.8614, 0.2688], ["O", 0.7211, 0.7837, 0.3214], ["O", 0.4579, 0.3324, 0.291], ["Si", 0.1763, 0.8726, 0.5199], ["Si", 0.1875, 0.3498, 0.2477], ["Si", 0.4812, 0.868, 0.2796], ["O", 0.2648, 0.3141, 0.5263], ["In", 0.6784, 0.3465, 0.3831], ["In", 0.2458, 0.3141, 0.6017], ["O", 0.4499, 0.5312, 0.3608], ["O", 0.6182, 0.9923, 0.6745], ["O", 0.6011, 0.1771, 0.495], ["O", 0.5155, 0.8219, 0.5208], ["In", 0.5325, 0.1134, 0.6366], ["Si", 0.3077, 0.196, 0.2854], ["O", 0.3882, 0.0048, 0.8111], ["O", 0.5062, 0.52, 0.7232], ["Si", 0.9365, 0.6244, 0.4081], ["O", 0.4829, 0.4068, 0.6166], ["O", 0.9957, 0.6621, 0.2752], ["O", 0.6752, 0.4906, 0.7835], ["O", 0.0264, 0.045, 0.4285], ["O", 0.7734, 0.2518, 0.4208], ["Si", 0.5058, 0.9148, 0.7185], ["In", 0.6195, 0.1797, 0.273], ["O", 0.5518, 0.1778, 0.3451], ["In", 0.457, 0.3259, 0.6897], ["In", 0.1155, 0.9786, 0.3726], ["O", 0.846, 0.3667, 0.5229], ["Si", 0.6726, 0.1254, 0.4565], ["O", 0.215, 0.0038, 0.7465], ["O", 0.0434, 0.9034, 0.3029], ["O", 0.2318, 0.235, 0.2423], ["O", 0.0779, 0.8874, 0.4815], ["Si", 0.4109, 0.8683, 0.5427], ["In", 0.5234, 0.6169, 0.2923], ["O", 0.2515, 0.3049, 0.7808], ["O", 0.7068, 0.7405, 0.7645], ["In", 0.6502, 0.8647, 0.4599], ["In", 0.7153, 0.6157, 0.484], ["In", 0.3619, 0.3979, 0.8428], ["In", 0.6282, 0.3024, 0.8061], ["In", 0.4305, 0.6271, 0.5596], ["Si", 0.9813, 0.953, 0.4788], ["O", 0.1177, 0.7608, 0.7862], ["O", 0.4359, 0.01, 0.7158], ["O", 0.8365, 0.97, 0.5891], ["O", 0.274, 0.4543, 0.2914], ["In", 0.0475, 0.1361, 0.8107], ["In", 0.9295, 0.1631, 0.4242], ["Si", 0.1357, 0.6357, 0.5753], ["O", 0.7566, 0.2822, 0.7531], ["O", 0.6245, 0.2983, 0.6769], ["O", 0.6559, 0.9335, 0.8699], ["Si", 0.7441, 0.0894, 0.8518], ["O", 0.856, 0.289, 0.6714], ["O", 0.846, 0.101, 0.8063], ["O", 0.767, 0.5507, 0.6027], ["Si", 0.5803, 0.4223, 0.2523], ["O", 0.5261, 0.7184, 0.6276], ["In", 0.4283, 0.9811, 0.3729], ["Si", 0.1885, 0.3378, 0.7322], ["O", 0.517, 0.4939, 0.2155], ["Si", 0.3708, 0.0618, 0.7588], ["O", 0.316, 0.5565, 0.496], ["O", 0.0151, 0.0621, 0.5219], ["O", 0.814, 0.2661, 0.3033], ["O", 0.9603, 0.8246, 0.7384], ["O", 0.4537, 0.2252, 0.7572], ["O", 0.6146, 0.3835, 0.5371], ["O", 0.6411, 0.3361, 0.23], ["In", 0.3881, 0.5885, 0.6784], ["O", 0.3403, 0.1159, 0.6436], ["O", 0.2316, 0.1855, 0.3383], ["O", 0.028, 0.276, 0.2606], ["O", 0.5565, 0.9873, 0.4304], ["O", 0.3268, 0.0715, 0.2723], ["O", 0.6461, 0.1535, 0.8427], ["O", 0.2645, 0.3188, 0.6842], ["Si", 0.7342, 0.9266, 0.3375], ["In", 0.7076, 0.8748, 0.6421], ["O", 0.5483, 0.9955, 0.2432], ["Si", 0.6056, 0.5775, 0.7718], ["O", 0.4811, 0.9886, 0.5795], ["O", 0.22, 0.9838, 0.5625], ["O", 0.2242, 0.4361, 0.197], ["O", 0.217, 0.8042, 0.2024], ["O", 0.3476, 0.8518, 0.3092], ["Si", 0.1929, 0.0048, 0.6195], ["O", 0.698, 0.2394, 0.5901], ["O", 0.8348, 0.5288, 0.3634], ["Si", 0.0867, 0.8826, 0.7764], ["In", 0.2252, 0.6691, 0.7689], ["O", 0.7842, 0.7451, 0.6707], ["In", 0.0107, 0.4806, 0.4782], ["O", 0.0176, 0.2392, 0.5892], ["O", 0.1663, 0.2686, 0.8696], ["H", 0.9839, 0.5734, 0.2804], ["H", 0.4364, 0.4397, 0.1961], ["H", 0.1361, 0.7198, 0.1954], ["H", 0.2628, 0.5323, 0.2023], ["H", 0.1225, 0.2726, 0.8995], ["H", 0.461, 0.2571, 0.8869], ["H", 0.4783, 0.0412, 0.8261], ["H", 0.841, 0.2117, 0.9198]]}, "definitions": "The barrier for holes is the channel's valence edge less the insulator's, and that for electrons is the insulator's conduction edge less the channel's. By our own rule, the glass's valence edge passes over one filled level for every 20 anions, which in oxides usually puts it 0.2 to 0.7 eV under the highest, and with nitrogen can put it further. Its conduction edge passes over up to as many empty levels that are spread over fewer than ten atoms.", "run_times": ["r²SCAN and HSE06 on the channel in our DFT code, 2 runs (3 to 12 atoms): 24 to 45 s each on 16 vCPUs (AMD EPYC, Intel Xeon).", "melt, quench and vibrations of the glass with PET-MAD, 6 runs (121 atoms): 1,505 to 3,036 s each on 4 vCPUs (AMD EPYC, Intel Xeon).", "r²SCAN relaxation of the glass in our DFT code, 6 runs (121 atoms): 483 to 802 s each on 16 vCPUs (AMD EPYC, Intel Xeon).", "levels of the glass in our DFT code, once with HSE06 and twice with dielectric-dependent PBE0, 6 runs (121 atoms): 249 to 633 s each on 16 vCPUs (AMD EPYC, Intel Xeon).", "melt and quench of the film with PET-MAD, 16 runs (155 atoms): 1,065 to 4,003 s each on 4 vCPUs (AMD EPYC, Intel Xeon).", "relaxation of the sheet on the film with PET-MAD and D3, 16 runs (191 atoms): 547 to 1,160 s each on 4 vCPUs (AMD EPYC).", "r²SCAN+rVV10 relaxation of the stack in our DFT code, 16 runs (191 atoms): 89 to 227 s each on 16 vCPUs (AMD EPYC)."]}